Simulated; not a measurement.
{"film": "amorphous In–Ga–Zn oxide (In:Ga:Zn = 1:3:6)", "defect": "one added H", "method": "Plane-wave PAW DFT in VASP 6.6.1, with the potentials In_d, Ga_d_GW, Zn, O and H, at 450 eV, in a periodic amorphous cell of about 72 metal atoms, made self-consistent at the one k-point (¼, ¼, ¼). Each run begins with a rough one in PBEsol, which in a charged cell gives a BRMIX warning, as it starts from neutral atoms. Every run is a single point at a structure that r²SCAN relaxed in our DFT code, in a cell that a learned potential had quenched. A defect's structure is a minimum from a search about one site. It needn't be the lowest there, nor its charge the stable one. The cell has one defect for about 100 O, and a uniform background cancels any charge. Its O are matched to the perfect film's by the least movement, which also names any vacant site, and a distance from the defect is from the nearest of that site and its H. r²SCAN and LAK are meta-GGAs, and HSE06 is a screened hybrid. A shift is a core electron's binding energy, as XPS sees it, less its element's mean in the perfect cell. An initial-state shift has no hole, and is that of the depth of r²SCAN's 1s level, for the metals too. A shift with the hole comes from the cost in total energy of taking an electron from one atom's O 1s, In 3d, Ga 2p or Zn 2p shell and out of the cell, while the valence electrons relax, without spin, and the atoms and the other core electrons are held. That cost less the 1s level's depth is set against its mean over eight O, or two atoms of that metal, drawn at random from the perfect cell, and the difference is added to the initial-state shift. A defect's cell is aligned with the perfect one on the levels of the half of the atoms that lie furthest from the defect. The atoms described are any hydroxyl's O, the nearest metal to any H on metal and, where electrons are trapped, the nearby metal or pair of metals whose spheres gain most s electrons in r²SCAN. Beside an H, those must also match the metals that hold the electrons in our DFT code. If that leaves no O or no metal, the most changed one is added, which is that within 4 Å whose 1s level the defect moves most, up or down. In, Ga and Zn count as bonded to O within 2.65, 2.35 and 2.5 Å, and to H within 2.45, 2.2 and 2.25, and H to O within 1.3.", "film's_making": "The film is modelled by 8 cubic, periodic and stoichiometric cells of 154 atoms, with no surface and no hydrogen of their own. A learned potential cooled each from a melt, at 10 K/ps from 1,900 to 700 K, at no pressure. r²SCAN relaxed the cells to zero pressure, though a cube keeps a shear stress of about 1 GPa, and aged them: it put a vacancy (neutral, and +2) or a proton at each O, or a hydride beside each metal atom, relaxed, undid that and relaxed again, and kept any form that was over 0.04 eV lower with no O–O or metal–metal bond. A wider search can still find lower ones. A sputtered or ALD film isn't made so, and its structure may differ.", "known_errors": "An initial-state shift can have the wrong sign beside a defect: in our first 450 or so defects, r²SCAN's hole added 0.4 to 1.0 eV at a hydroxyl, and took 0.3 to 1.0 eV from a metal with trapped electrons, 0.2 ± 0.1 from a hydride's metal and 0.1 ± 0.2 from an O beside a vacancy. Beside a charged defect that was alone, with no free carriers, the shifts would be roughly 0.2 eV higher for each positive charge and lower for each negative one, which can be 100% of them, and that isn't added. The few drawn atoms leave the zero of the shifts with a hole unsure by about 0.04 eV, or 8% of a shift of 0.5 eV. In five defects' cells, a cutoff of 600 eV or four k-points moved r²SCAN's shifts by at most 0.01 eV, or 2% of their mean size. Between gases, such shifts were within about 5% of those of PySCF with all electrons, though each metal had only two or three gases. No larger cell was tried, and no second code has repeated a film.", "lab_check": "Against hydroxyls' measured O 1s shifts in eight crystalline hydroxides and oxyhydroxides, r²SCAN's were 14% (0.16 eV) off on average, mostly too small, which passes our bar of 25%. LAK's and HSE06's were 12% off. In amorphous InGaZnO₄, ZnGa₂O₄ and ZnAl₂O₄, seven separations of O 1s from a metal's line, less the same in that metal's own oxide, were 92% (0.23 eV) off in r²SCAN, which misses that bar, though the sources themselves scatter by 0.1 to 0.3 eV. The shifts of metal–metal bonds in GaSe and InSe had the right sign and were 33% too small, but are too few for a test. No shift at a vacancy or a hydride was checked.", "series": "XPS shifts: added H atoms in amorphous In–Ga–Zn oxide (In:Ga:Zn = 1:3:6)", "cell": {"name": "cell 1, site 88", "atoms_with_no_defect": "In7 Ga21 Zn42 O84", "side_Å": 12.53, "film's_density_g/cm³": 5.44}, "charge": "−1", "hydrogen_is": "a hydroxyl", "atoms_within_4_Å_of_the_defect_or_described_below,_by_their_numbers_in_this_cell,_xyz_in_Å": "H 154: 0.00 0.00 0.00; O 129: -0.12 -0.42 -0.88; O 91: -0.31 0.34 1.86; Zn 55: 0.10 -2.33 -0.59; Zn 44: -2.09 -0.13 -1.40; O 78: 2.42 0.80 -0.75; Ga 23: 1.99 -0.59 -1.89; Ga 26: -0.98 2.07 1.72; Zn 65: -1.13 -1.29 2.35; O 120: 2.02 -2.30 -1.18; Zn 35: 1.35 0.85 2.90; O 88: -1.14 3.13 0.25; O 128: 0.44 2.41 -2.34; O 122: -2.45 1.68 -1.85; O 99: -0.04 -3.38 0.98; O 137: 0.83 -0.37 -3.43; Ga 8: -1.18 2.96 -1.63; Zn 31: 2.23 2.56 -1.43; Zn 30: -3.44 -1.41 0.02; O 93: 0.57 2.80 2.50; O 117: -2.63 -2.26 1.66; O 70: -0.28 -3.20 -2.34; Zn 64: 3.83 0.93 0.56", "about_this_form": ["In r²SCAN this form's highest filled level lies over the conduction edge or within 0.3 eV of it, so in a larger cell the band may take its electrons.", "Its H is bonded as at charge +1, and metals nearby trap the two further electrons. Except in Ga-rich films with no In, such forms nearly always lie over their site's form at +1 in HSE06, even with the Fermi level at the conduction edge."], "atoms": [{"line": "O 1s of atom 129", "is": "a hydroxyl's O", "neighbours_(and_how_many_O_each_metal_has)": "Zn at 1.94 Å (4 O), Zn at 2.07 Å (3 O), Ga at 2.34 Å (5 O); H at 0.979 Å", "from_the_defect_Å": 0.98, "in_the_perfect_film": "Zn at 1.83 Å (3 O), Zn at 1.90 Å (4 O), Zn at 1.96 Å (4 O)", "moved_from_there_Å": 1.6, "initial-state_shift_in_r²SCAN_eV": 0.33, "of_which_the_change_from_the_perfect_film_eV": 0.62, "shift_with_the_hole_eV": {"r²SCAN": 0.68, "LAK": 0.77, "HSE06": 0.6}}, {"line": "Zn 2p of atom 30", "is": "a metal with a share of the trapped electrons", "neighbours": "O at 1.97, 1.98 and 2.02 Å; nearest metal Zn at 2.34 Å", "from_the_defect_Å": 3.72, "in_the_perfect_film": "O at 1.92, 1.96, 1.96 and 1.99 Å; nearest metal Zn at 2.79 Å", "moved_from_there_Å": 0.37, "s_electrons_gained_in_r²SCAN": 0.09, "initial-state_shift_in_r²SCAN_eV": -0.01, "of_which_the_change_from_the_perfect_film_eV": 0.27, "shift_with_the_hole_eV": {"r²SCAN": -1.06, "LAK": -1.17, "HSE06": -1.3}}], "other_atoms_within_4_Å": {"columns": "the atom (and its neighbours), its distance from the defect in Å, its initial-state shift in r²SCAN, and the change in that from the perfect film, in eV", "rows": ["O 91 (GaZn2) 1.92 0.29 0.40", "Zn 55 (4 O) 2.40 0.12 0.14", "Zn 44 (3 O) 2.52 0.26 -0.46", "O 78 (GaZn2) 2.66 -0.43 -0.18", "Ga 23 (5 O, was 4 O) 2.81 -0.11 -0.08", "Ga 26 (4 O) 2.86 0.06 0.06", "Zn 65 (3 O) 2.91 0.71 0.23", "O 120 (GaZn3) 3.28 -0.20 -0.29", "Zn 35 (5 O) 3.31 0.40 0.15", "O 88 (Ga2Zn) 3.34 -0.20 0.05", "O 128 (Ga2Zn) 3.38 -0.01 -0.05", "O 122 (GaZn2) 3.50 -0.60 -0.35", "O 99 (Zn4) 3.52 0.18 0.23", "O 137 (InGa2) 3.55 0.42 -0.40", "Ga 8 (4 O, was 5 O) 3.58 -0.13 -0.09", "Zn 31 (4 O) 3.69 -0.15 -0.05", "O 93 (GaZn3) 3.79 0.28 0.08", "O 117 (Zn4) 3.84 -0.05 0.13", "O 70 (InZn3) 3.98 0.20 -0.04", "Zn 64 (5 O) 3.98 -0.17 0.01"]}, "initial-state_shifts_in_r²SCAN_of_the_cell's_83_O_other_than_a_hydroxyl's": {"mean_change_from_the_perfect_film_of_the_11_within_4_Å_eV": -0.04, "greatest_eV": {"here": 0.94, "at_the_same_sites_in_the_perfect_film": 0.93}, "number_over_+0.8_eV": {"here": 1, "at_the_same_sites_in_the_perfect_film": 2}}, "rough_addition_to_the_shifts_beside_the_defect_if_it_were_alone,_with_no_background_or_free_carriers,_as_a_point_charge_in_the_film's_calculated_static_permittivity_eV": -0.23, "mean_seconds_for_one_hole_on_16_vCPUs,_with_the_last_two_starting_from_r²SCAN's_orbitals": {"the start in PBEsol": 266, "r²SCAN": 440, "LAK": 593, "HSE06": 2958}, "run_times": ["r²SCAN ground state, with core levels and field gradients, in VASP, 2 runs (154 to 155 atoms): 414 to 466 s each on 16 vCPUs (AMD EPYC, Intel Xeon).", "single points with a core hole in r²SCAN, then LAK, then HSE06, in VASP, 2 runs (155 atoms): 3,891 to 4,626 s each on 16 vCPUs (AMD EPYC).", "LAK ground state, with core levels and field gradients, in VASP (155 atoms): 815 s on 16 vCPUs (AMD EPYC).", "HSE06 ground state, with core levels and field gradients, in VASP (155 atoms): 2,583 s on 16 vCPUs (Intel Xeon)."]}